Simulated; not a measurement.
{"formula": "AlOsO4", "space_group": "I4_1md", "property": "a calculation that gave no result", "of": {"calculation": "magnetocrystalline anisotropy", "settings": {"functional": "r2SCAN", "self-consistent": true}}, "method": {"name": "magnetocrystalline anisotropy, for the crystal as relaxed in r²SCAN", "program": "dft"}, "notes": ["The remaining notes are on the crystal's structure and ground state.", "The ground state's two gaps alone don't show whether spin–orbit coupling has inverted the bands.", "The magnetic orders were compared without spin–orbit coupling, which is strong on Os, and can change which is lowest.", "r²SCAN can choose the wrong magnetic order, or give one to a crystal that really has none."], "caution": "The crystal's structure or ground state is in some doubt; see the notes after the results.", "structure": {"cell": {"a": 6.348, "c": 5.893}, "sites": [["Al", "4a", 0, 0, 0], ["Os", "4a", 0, 0, 0.4883], ["O", "8b", 0, 0.192, 0.7488], ["O", "8b", 0, 0.1984, 0.2402]], "relaxed_in": "r²SCAN", "starting_structure": "a calculated one from the Open Quantum Materials Database"}, "ground_state": {"method": "r²SCAN", "program": "dft", "energy_above_hull_meV_per_atom": 0, "magnetic_order": "antiferromagnetic"}, "notes_on_the_results": {"notes": ["The anisotropy is not settled, since letting the spins cant changes it by more than their canting explains, as where the runs fill the orbitals in different ways. The finest k-mesh has 125 points, with a smearing of 0.05 eV.", "The remaining notes are on the crystal's structure and ground state.", "Without a U, the gap in r²SCAN of a compound with moments on an open d shell can be several times too narrow."]}, "run_times": {"this_calculation": ["r²SCAN single point with force-theorem magnetic anisotropy, stopped by an error (12 atoms, 5×5×5 k-mesh, spin-polarised): 11 s on 16 vCPUs (AMD EPYC).", "r²SCAN single point (12 atoms, 5×5×5 k-mesh, spin-polarised): 50 s on 4 vCPUs (Intel Xeon).", "pymatgen, Ewald sums of magnetic dipoles: 1 s on 4 vCPUs (Intel Xeon).", "r²SCAN+SOC single point, 4 runs (12 atoms, 5×5×5 k-mesh): 21 s to 2.3 min each on 16 vCPUs (Intel Xeon), summing to 4.6 min.", "Together these used 80 vCPU-minutes."]}}